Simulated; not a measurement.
{"formula": "InGa3Sb4", "space_group": "P-43m", "property": "barrier to an ion's migration", "of": {"ion": "Sb", "charge": -3, "mechanism": "vacancy", "path": "the easiest"}, "method": {"name": "r²SCAN+rVV10 in a supercell, on paths from nudged elastic bands in the learned potential PET-MAD", "program": "Our DFT code, with UPET 0.3.1 and ASE 3.30 for the paths"}, "notes": ["The barrier is the least energy, above the lowest form of one isolated vacancy, at which the hops that were found join into an endless path. The energy to make the vacancy, its binding to other defects, and zero-point motion are left out.", "The potential's own values and the size corrections come from structures that the learned potential PET-MAD relaxed and DFT didn't. The potential was trained on r²SCAN, and has no notion of charge.", "Each energy has its own size correction, for the strain between the defect and its periodic copies, which the potential finds in a cell of 256 atoms. By a sum over point charges, the charge's interaction with its copies makes the barrier too high by about 1.1 eV divided by the static permittivity, which wasn't calculated.", "The search follows a limited number of forms and hops, and can miss a lower path.", "Fixed settings of the search for hops, unless a run says otherwise: BFGS relaxes the defect's forms to 0.015 eV/Å or for 150 steps, whichever comes first. A band starts with 5 to 9 images between its ends, and has springs of 1 eV/Å² and the improved tangent. FIRE moves it to 0.3 eV/Å or for 25 steps, and then, with its top image climbing and looser limits for the others, to 0.04 eV/Å or for 80 steps. A band that passes a resting place is split there. A top image that hasn't settled is then moved on its own, by BFGS. A hop is given up if its ends relax to other places, if over 0.12 eV/Å is left on its top image, or if an atom jumps over 2.2 Å between images. In a larger cell BFGS relaxes each form and saddle to 0.01 eV/Å or for 110 steps, with a saddle kept from moving along its band. Any band still running 120 minutes into the search is stopped, and so is any relaxation at 180 minutes.", "Fixed settings of DFT's correction of a hop: it takes up to 10 quasi-Newton steps, which start from the potential's force constants and move no atom over 0.2 Å. They end once the next is predicted to change the energy by under 0.02 eV, or 0.06 after the last that is allowed, and that change is added. A saddle whose first forces reach 0.15 eV/Å (rms) is also tested by a step off it, if any step is left.", "The values leave out spin–orbit coupling.", "The remaining notes are on the crystal's structure and ground state.", "With spin–orbit coupling a gap in r²SCAN+rVV10 is usually too narrow, so it needn't be nearer the real one than the gap without."], "caution": "Some of these results are doubtful; see the notes after them.", "structure": {"cell": {"a": 6.211}, "sites": [["In", "1a", 0, 0, 0], ["Ga", "3c", 0, 0.5, 0.5], ["Sb", "4e", 0.2583, 0.2583, 0.2583]], "relaxed_in": "r²SCAN+rVV10", "starting_structure": "an ordered model of a disordered alloy, made by putting other elements into a structure from the Materials Project or the Crystallography Open Database and relaxing it with the learned potential PET-OMat"}, "values": {"barrier_eV": 1.75, "path_crosses_the_crystal": "in all three directions", "hops_calculated_in_DFT": [{"between": "two Sb sites", "length_Å": 4.39, "direction": "along ⟨110⟩", "saddle_above_the_lowest_form_eV": 1.75}], "neighbours_of_the_moving_ion": {"at_the_limiting_saddle": "1 Ga at 2.59 Å and 2 In at 3.00 Å", "nearest_other_atom_there": "Ga at 3.06 Å", "nearest_Ga_there_had_they_not_moved": "2.12 Å", "nearest_Ga_when_it_is_on_its_lattice_site": "3 at 2.66 Å"}, "size_correction_in_the_barrier_eV": 0.08, "by_the_learned_potential_alone": {"barrier_eV": 2.05, "energies_along_the_limiting_hop_without_size_correction_eV": [0.01, 0.21, 0.49, 1.37, 1.91, 1.97, 1.91, 1.36, 0.46, 0.2, 0.0], "limiting_hop_bows_by_Å": 0.6}}, "ground_state": {"method": "r²SCAN+rVV10", "program": "our DFT code", "energy_above_hull_meV_per_atom": 14, "magnetic_order": "none"}, "repeats": [{"of": "a search for hops corrected by DFT", "report": ["Barrier for Sb by vacancies, with the same supercell, vacancy and saddle calculated again in VASP: 1.75 eV. The barrier includes the same +0.08 eV for the cell's size, from structures that the potential relaxed and DFT didn't.", "Only the lowest vacancy and the limiting saddle were repeated. The hops, and any correction for the cell's size, come from structures that the potential relaxed and DFT didn't."]}], "notes_on_the_results": {"notes": ["The learned potential, which has no notion of charge, moved In far from its site beside the vacancy, and DFT started from that form. A charged vacancy may lie lower without that move, so the barrier may be far off.", "The supercell has 64 atoms and repeats every 12.4 Å, with the crystal's lattice held. The vacancy is made by removing Sb³⁻, against a uniform background charge, so no polaron goes with it. The crystal's gap is too narrow to tell whether the vacancy keeps that charge, or passes some of it to the bands.", "As the potential relaxes it, without DFT, the vacancy is on a single site (1 atom of In has moved 1.6 Å).", "On the potential's vacancy and saddle, r²SCAN+rVV10 found forces of 0.10 eV/Å (rms). Relaxing them in r²SCAN+rVV10 moved atoms by up to 0.08 Å. That took 1 step for the vacancy and 1 step for the saddle.", "In the supercell the potential has 1.97 eV for the saddle that limits its own easiest path, and on the same structures, with no atom moved, a second potential, PET-OMat, has 1.72 eV.", "The remaining notes are on the crystal's structure and ground state.", "In r²SCAN+rVV10, a gap as narrow as this crystal's is often half the real one, or less."]}, "run_times": {"this_property": ["The learned potential PET-MAD, relaxations and nudged elastic bands for a vacancy's hops (63 atoms, at least 4 paths, minima and saddles relaxed again with 255 atoms): 3.8 min on 16 vCPUs (Intel Xeon).", "The learned potential PET-MAD, finite-difference Hessian to precondition DFT's steps, 2 runs (63 atoms): 65 to 70 s each on 4 vCPUs (AMD EPYC).", "Our DFT code, r²SCAN+rVV10 single point, 4 runs (63 atoms, 4 k-points, charged cell): 15 to 19 s each on 16 vCPUs (AMD EPYC), summing to 70 s.", "Together these used 89 vCPU-minutes."]}}